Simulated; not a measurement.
{"series": "on several surfaces: InMe₃ dissociates at its bond to Me", "what_changes": "the surface", "about": "These values are gathered from the members' own records, and the series may have further members that aren't given here. A pair of members is compared in the methods that have both. The methods disagree on it if two put it in opposite orders, each by more than any stated margin, and it's otherwise too close to tell if one is within that margin. Signs are counted likewise. A percentage is null where the mean size is within the margin. Agreement between methods doesn't show that they're right.", "quantities": [{"quantity": "the barrier from the lowest earlier minimum on the surface to the saddle, in eV"}, {"quantity": "the largest rise on the whole way from the reactants to the products, any desorption included, in eV"}, {"quantity": "the saddle's energy from the gas, in eV"}, {"quantity": "the adsorption energy, in eV", "methods_and_checks": [{"for": ["Mo(110), with half a layer of O in threefold hollows (2×1)", "Ru(0001), with a quarter layer of O in hcp hollows (2×2)", "W(110), with half a layer of O in threefold hollows (2×1)", "bare Al(111)", "bare Cu(111)", "bare Ta(110)", "bare TiN(100)", "bare cubic TaN(100), distorted"], "about": "Plane-wave PAW DFT on slabs in the DFT code, with no zero-point terms. A learned potential proposed the structures, r²SCAN+rVV10 converged them, and any other method is a single point on those. This sort of step missed our check against measurements. Against 10 barriers from the gas to the dissociation of H₂, CH₄ and NH₃ on elemental metals, derived from experiments, r²SCAN+rVV10 was off by 0.34 eV on average (55% of their mean size), and too low in 9. Of 24 differences over 0.3 eV between those cases, r²SCAN+rVV10 had the right sign in 24, and was off by 0.26 eV (35%) on average. Most of the references are for a rigid face, where ours relaxes. That of H₂ on Ru is on the way in from the gas, where ours is a later saddle. No precursor was checked. RPBE has no dispersion term, so can put a state that dispersion binds, as it does a large adsorbed molecule, far too high. The methods' agreement is therefore also counted without it."}, {"for": ["bare GaAs(110)", "bare InAs(110)", "bare InP(110)", "bare rutile TiO₂(110)", "bare wurtzite ZnO(10-10)"], "about": "Plane-wave PAW DFT on slabs in the DFT code, with no zero-point terms. A learned potential proposed the structures, r²SCAN+rVV10 converged them, and any other method is a single point on those. This sort of step missed our check against measurements. Against 2 measured activation energies of water's and methanol's sticking on Si(001), with zero-point terms added, r²SCAN+rVV10 was off by 0.45 eV on average (123% of their mean size), and too low in each. On the same structures the error was 0.27 eV (74%) in HSE06-D3(BJ), 0.33 eV (92%) in rev-vdW-DF2, 0.15 eV (40%) in RPBE. An apparent activation energy of sticking is only a rough measure of the saddle's energy from the gas. No precursor was checked. RPBE has no dispersion term, so can put a state that dispersion binds, as it does a large adsorbed molecule, far too high. The methods' agreement is therefore also counted without it."}], "members": [{"member": "Mo(110), with half a layer of O in threefold hollows (2×1)", "note": "Its own record lists a doubt. Its path starts with one bond already parted, for which no saddle was located.", "r²SCAN+rVV10": -1.02, "rev-vdW-DF2": -0.78, "RPBE": 0.37}, {"member": "Ru(0001), with a quarter layer of O in hcp hollows (2×2)", "note": "Its own record lists a doubt. Its path starts with one bond already parted, for which no saddle was located. Its barrier is out of a deeper well, in which a bond has already changed.", "r²SCAN+rVV10": -1.43, "rev-vdW-DF2": -1.08, "RPBE": 0.44}, {"member": "W(110), with half a layer of O in threefold hollows (2×1)", "note": "Its own record lists a doubt.", "r²SCAN+rVV10": -0.9, "rev-vdW-DF2": -0.66, "RPBE": 0.44}, {"member": "bare Al(111)", "r²SCAN+rVV10": -0.76, "rev-vdW-DF2": -0.71, "RPBE": 0.18}, {"member": "bare Cu(111)", "r²SCAN+rVV10": -1.14, "rev-vdW-DF2": -0.8, "RPBE": 0.37}, {"member": "bare GaAs(110)", "note": "Its own record lists a doubt. A deeper minimum, in which a bond had already parted, isn't counted.", "r²SCAN+rVV10": -1.16, "HSE06-D3(BJ)": -1.32, "rev-vdW-DF2": -0.87, "RPBE": 0.17, "ωB97M-V": -1.1}, {"member": "bare InAs(110)", "note": "Its own record lists a doubt. A deeper minimum, in which a bond had already parted, isn't counted.", "r²SCAN+rVV10": -1.26, "HSE06-D3(BJ)": -1.38, "rev-vdW-DF2": -0.96, "RPBE": 0.03, "ωB97M-V": -1.19}, {"member": "bare InP(110)", "note": "Its own record lists a doubt. A deeper minimum, in which a bond had already parted, isn't counted.", "r²SCAN+rVV10": -1.42, "HSE06-D3(BJ)": -1.53, "rev-vdW-DF2": -1.12, "RPBE": -0.11, "ωB97M-V": -1.35}, {"member": "bare Ta(110)", "r²SCAN+rVV10": -2.56, "rev-vdW-DF2": -2.04, "RPBE": -0.92}, {"member": "bare TiN(100)", "note": "Its own record lists a doubt.", "r²SCAN+rVV10": -1.48, "rev-vdW-DF2": -1.13, "RPBE": 0.17}, {"member": "bare cubic TaN(100), distorted", "note": "Its own record lists a doubt. ", "r²SCAN+rVV10": -1.7, "rev-vdW-DF2": -1.21, "RPBE": 0.33}, {"member": "bare rutile TiO₂(110)", "r²SCAN+rVV10": -1.05, "HSE06-D3(BJ)": -1.17, "rev-vdW-DF2": -0.79, "RPBE": 0.37}, {"member": "bare wurtzite ZnO(10-10)", "note": "Its own record lists a doubt.", "r²SCAN+rVV10": -1.92, "HSE06-D3(BJ)": -1.94, "rev-vdW-DF2": -1.64, "RPBE": -0.66, "ωB97M-V": -1.85}], "agreement": {"margin": 0.03, "all methods but RPBE": {"on_each_member's_sign": {"agree": 13, "disagree": 0}, "on_each_pair's_order": {"agree": 71, "disagree": 1, "too_close_to_tell": 6}}, "all methods": {"on_each_member's_sign": {"agree": 3, "disagree": 9, "too_close_to_tell": 1}, "on_each_pair's_order": {"agree": 52, "disagree": 17, "too_close_to_tell": 9}}, "rev-vdW-DF2 against r²SCAN+rVV10": {"on_each_member's_sign": {"agree": 13, "disagree": 0}, "on_each_pair's_order": {"agree": 71, "disagree": 1, "too_close_to_tell": 6}, "mean_difference": 0.308, "mean_absolute_difference_as_percent_of_the_mean_size": 22.5, "mean_absolute_difference_in_changes_between_members_as_percent_of_their_mean_size": 23.7}, "HSE06-D3(BJ) against r²SCAN+rVV10": {"on_each_member's_sign": {"agree": 5, "disagree": 0}, "on_each_pair's_order": {"agree": 10, "disagree": 0}, "mean_difference": -0.106, "mean_absolute_difference_as_percent_of_the_mean_size": 7.8, "mean_absolute_difference_in_changes_between_members_as_percent_of_their_mean_size": 14.5}, "ωB97M-V against r²SCAN+rVV10": {"on_each_member's_sign": {"agree": 4, "disagree": 0}, "on_each_pair's_order": {"agree": 6, "disagree": 0}, "mean_difference": 0.0675, "mean_absolute_difference_as_percent_of_the_mean_size": 4.7, "mean_absolute_difference_in_changes_between_members_as_percent_of_their_mean_size": 1.2}, "RPBE against r²SCAN+rVV10": {"on_each_member's_sign": {"agree": 3, "disagree": 9, "too_close_to_tell": 1}, "on_each_pair's_order": {"agree": 52, "disagree": 17, "too_close_to_tell": 9}, "mean_difference": 1.46, "mean_absolute_difference_as_percent_of_the_mean_size": 106.6, "mean_absolute_difference_in_changes_between_members_as_percent_of_their_mean_size": 60.0}}}, {"quantity": "the reaction energy, in eV", "methods_and_checks": [{"for": ["Mo(110), with half a layer of O in threefold hollows (2×1)", "Ru(0001), with a quarter layer of O in hcp hollows (2×2)", "W(110), with half a layer of O in threefold hollows (2×1)", "bare Al(111)", "bare Cu(111)", "bare Ir(111)", "bare Mo(110)", "bare Pt(111)", "bare Rh(111)", "bare Ru(0001)", "bare Ta(110)", "bare TiN(100)", "bare W(110)", "bare cubic TaN(100), distorted"], "about": "Plane-wave PAW DFT on slabs in the DFT code, with no zero-point terms. A learned potential proposed the structures, r²SCAN+rVV10 converged them, and any other method is a single point on those. This sort of step missed our check against measurements. Against 10 barriers from the gas to the dissociation of H₂, CH₄ and NH₃ on elemental metals, derived from experiments, r²SCAN+rVV10 was off by 0.34 eV on average (55% of their mean size), and too low in 9. Of 24 differences over 0.3 eV between those cases, r²SCAN+rVV10 had the right sign in 24, and was off by 0.26 eV (35%) on average. Most of the references are for a rigid face, where ours relaxes. That of H₂ on Ru is on the way in from the gas, where ours is a later saddle. No precursor was checked. RPBE has no dispersion term, so can put a state that dispersion binds, as it does a large adsorbed molecule, far too high. The methods' agreement is therefore also counted without it."}, {"for": ["bare Co(0001)", "bare RuO₂(110)"], "about": "Plane-wave PAW DFT on slabs in the DFT code, with no zero-point terms. A learned potential proposed the structures, r²SCAN+rVV10 converged them, and any other method is a single point on those. This sort of step missed our check against measurements. Against 10 barriers from the gas to the dissociation of H₂, CH₄ and NH₃ on elemental metals, derived from experiments, r²SCAN+rVV10 was off by 0.34 eV on average (55% of their mean size), and too low in 9. Of 24 differences over 0.3 eV between those cases, r²SCAN+rVV10 had the right sign in 24, and was off by 0.26 eV (35%) on average. Most of the references are for a rigid face, where ours relaxes. That of H₂ on Ru is on the way in from the gas, where ours is a later saddle. No precursor was checked. The methods' agreement is therefore also counted without them."}, {"for": ["bare GaAs(110)", "bare Ge(100), with buckled dimers (p(2×2))", "bare InAs(110)", "bare InP(110)", "bare monoclinic WO₃(001)", "bare rutile TiO₂(110)", "bare wurtzite ZnO(10-10)"], "about": "Plane-wave PAW DFT on slabs in the DFT code, with no zero-point terms. A learned potential proposed the structures, r²SCAN+rVV10 converged them, and any other method is a single point on those. This sort of step missed our check against measurements. Against 2 measured activation energies of water's and methanol's sticking on Si(001), with zero-point terms added, r²SCAN+rVV10 was off by 0.45 eV on average (123% of their mean size), and too low in each. On the same structures the error was 0.27 eV (74%) in HSE06-D3(BJ), 0.33 eV (92%) in rev-vdW-DF2, 0.15 eV (40%) in RPBE. An apparent activation energy of sticking is only a rough measure of the saddle's energy from the gas. No precursor was checked. RPBE has no dispersion term, so can put a state that dispersion binds, as it does a large adsorbed molecule, far too high. The methods' agreement is therefore also counted without it."}], "members": [{"member": "Mo(110), with half a layer of O in threefold hollows (2×1)", "note": "Its own record lists a doubt. On a finer k-mesh, r²SCAN+rVV10 gives -2.17 eV.", "r²SCAN+rVV10": -2.15, "rev-vdW-DF2": -1.82, "RPBE": -0.34}, {"member": "Ru(0001), with a quarter layer of O in hcp hollows (2×2)", "note": "Its own record lists a doubt. Its barrier is out of a deeper well, in which a bond has already changed.", "r²SCAN+rVV10": -2.3, "rev-vdW-DF2": -2.02, "RPBE": -0.56}, {"member": "W(110), with half a layer of O in threefold hollows (2×1)", "note": "Its own record lists a doubt. On a finer k-mesh, r²SCAN+rVV10 gives -2.26 eV.", "r²SCAN+rVV10": -2.3, "rev-vdW-DF2": -1.98, "RPBE": -0.52}, {"member": "bare Al(111)", "r²SCAN+rVV10": -1.14, "rev-vdW-DF2": -1.13, "RPBE": -0.22}, {"member": "bare Co(0001)", "r²SCAN+rVV10": -2.6, "rev-vdW-DF2": -2.22, "RPBE": -0.93}, {"member": "bare Cu(111)", "r²SCAN+rVV10": -1.77, "rev-vdW-DF2": -1.31, "RPBE": -0.09}, {"member": "bare GaAs(110)", "note": "Its own record lists a doubt. A deeper minimum, in which a bond had already parted, isn't counted.", "r²SCAN+rVV10": -1.81, "HSE06-D3(BJ)": -2.03, "rev-vdW-DF2": -1.49, "RPBE": -0.37, "ωB97M-V": -1.85}, {"member": "bare Ge(100), with buckled dimers (p(2×2))", "r²SCAN+rVV10": -2.52, "HSE06-D3(BJ)": -2.54, "rev-vdW-DF2": -2.05, "RPBE": -1.25}, {"member": "bare InAs(110)", "note": "Its own record lists a doubt. A deeper minimum, in which a bond had already parted, isn't counted.", "r²SCAN+rVV10": -1.51, "HSE06-D3(BJ)": -1.72, "rev-vdW-DF2": -1.21, "RPBE": -0.17, "ωB97M-V": -1.59}, {"member": "bare InP(110)", "note": "Its value was withheld."}, {"member": "bare Ir(111)", "r²SCAN+rVV10": -2.81, "rev-vdW-DF2": -2.42, "RPBE": -1.07}, {"member": "bare Mo(110)", "note": "Its own record lists a doubt.", "r²SCAN+rVV10": -3.34, "rev-vdW-DF2": -2.98, "RPBE": -1.52}, {"member": "bare Pt(111)", "note": "Its own record lists a doubt.", "r²SCAN+rVV10": -3.17, "rev-vdW-DF2": -2.74, "RPBE": -1.39}, {"member": "bare Rh(111)", "note": "Its own record lists a doubt.", "r²SCAN+rVV10": -2.72, "rev-vdW-DF2": -2.35}, {"member": "bare Ru(0001)", "r²SCAN+rVV10": -3.01, "rev-vdW-DF2": -2.67, "RPBE": -1.28}, {"member": "bare RuO₂(110)", "note": "Its own record lists a doubt. The program warned of one of its states in rev-vdW-DF2 and RPBE.", "r²SCAN+rVV10": -3.19, "rev-vdW-DF2": -2.73, "RPBE": -1.02}, {"member": "bare Ta(110)", "r²SCAN+rVV10": -3.75, "rev-vdW-DF2": -3.13, "RPBE": -1.97}, {"member": "bare TiN(100)", "note": "Its own record lists a doubt.", "r²SCAN+rVV10": -1.31, "RPBE": 0.67}, {"member": "bare W(110)", "note": "Its own record lists a doubt.", "r²SCAN+rVV10": -3.31, "rev-vdW-DF2": -2.84, "RPBE": -1.6}, {"member": "bare cubic TaN(100), distorted", "note": "Other bonds changed too, so its value isn't this step's."}, {"member": "bare monoclinic WO₃(001)", "note": "Its own record lists a doubt. The program warned of one of its states in HSE06-D3(BJ).", "r²SCAN+rVV10": -2.25, "HSE06-D3(BJ)": -1.73, "rev-vdW-DF2": -2.04, "RPBE": -0.25}, {"member": "bare rutile TiO₂(110)", "r²SCAN+rVV10": -1.63, "HSE06-D3(BJ)": -1.78, "rev-vdW-DF2": -1.31, "RPBE": -0.11}, {"member": "bare wurtzite ZnO(10-10)", "note": "Its own record lists a doubt.", "r²SCAN+rVV10": -2.08, "HSE06-D3(BJ)": -1.94, "rev-vdW-DF2": -1.73, "RPBE": -0.58, "ωB97M-V": -1.99}]}]}